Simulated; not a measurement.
{"formula": "TlAcCl4", "space_group": "Pnma", "property": "electric field gradients and quadrupole couplings", "method": {"name": "r²SCAN+rVV10", "program": "dft", "known_error": "In our tests on 74 crystals, 83 quadrupole couplings of various elements lay typically 10% from the measured ones, and within 25% four times in five, though small ones can be far off."}, "notes": ["The gradients are for atoms at rest. Vzz is the tensor's principal value of largest size. A coupling is the size of eQVzz/h, for the isotope's tabulated quadrupole moment Q (Stone, IAEA, INDC(NDS)-0833, 2021). A site's number counts its element's sites in the structure's order.", "Spin–orbit coupling is left out, which can move the gradients at and beside Tl. In our tests it moved some heavy elements' by next to nothing, and Bi's in Bi₂Se₃ by over half.", "We haven't compared a gradient at Tl and Ac with measurement, so the known error doesn't cover it.", "The remaining notes are on the crystal's structure and ground state.", "Without spin–orbit coupling, the gap in r²SCAN+rVV10 of a halide of Tl or Pb is typically about 10% too narrow.", "With spin–orbit coupling a gap in r²SCAN+rVV10 is usually too narrow, so it needn't be nearer the real one than the gap without."], "caution": "Some of these results are doubtful; see the notes after them.", "values": {"sites": {"Tl": {"Vzz_1e21_V_per_m2": 3.35, "asymmetry": 0.86}, "Ac": {"Vzz_1e21_V_per_m2": -6.77, "asymmetry": 0.31}, "Cl1": {"Vzz_1e21_V_per_m2": -2.71, "asymmetry": 0.98, "isotope": "35Cl", "quadrupole_coupling_size_MHz": 5.35, "highest_NQR_line_MHz": 3.07}, "Cl2": {"Vzz_1e21_V_per_m2": -4.28, "asymmetry": 0.16, "Vzz_axis": "at 88° to its shortest bond (to Ac)", "isotope": "35Cl", "quadrupole_coupling_size_MHz": 8.45, "highest_NQR_line_MHz": 4.24}, "Cl3": {"Vzz_1e21_V_per_m2": 1.83, "asymmetry": 0.27, "Vzz_axis": "towards a neighbouring Ac", "isotope": "35Cl", "quadrupole_coupling_size_MHz": 3.62, "highest_NQR_line_MHz": 1.83}, "Cl4": {"Vzz_1e21_V_per_m2": -2.73, "asymmetry": 0.55, "Vzz_axis": "at 58° to its shortest bond (to Ac)", "isotope": "35Cl", "quadrupole_coupling_size_MHz": 5.39, "highest_NQR_line_MHz": 2.83}}}, "structure": {"cell": {"a": 7.767, "b": 4.521, "c": 19.298}, "sites": [["Tl", "4c", 0.2159, 0.25, 0.2075], ["Ac", "4c", 0.2521, 0.25, 0.9386], ["Cl", "4c", 0.0103, 0.25, 0.0644], ["Cl", "4c", 0.0925, 0.25, 0.3601], ["Cl", "4c", 0.0854, 0.25, 0.7986], ["Cl", "4c", 0.1444, 0.25, 0.54]], "relaxed_in": "r²SCAN+rVV10", "starting_structure": "a calculated one from the Alexandria database"}, "ground_state": {"method": "r²SCAN+rVV10", "program": "dft", "energy_above_hull_meV_per_atom": 0, "magnetic_order": "none"}, "notes_on_the_results": {"notes": ["By Löwdin's projections, Cl1's p orbital along the axis of Vzz holds 1.81 electrons, and the two across it 1.78 each on average; Cl2's p orbital along the axis of Vzz holds 1.83 electrons, and the two across it 1.77 each on average; Cl4's p orbital along the axis of Vzz holds 1.84 electrons, and the two across it 1.78 each on average. These counts move charge from anions to cations, so they compare only between sites with like neighbours, and to about 0.03 electron. In our tests an imbalance of under 0.2 electron followed the gradient poorly.", "Where the asymmetry is near 1, Vzz's sign and axis say little."]}, "run_times": {"this_property": ["r²SCAN+rVV10 single point with electric field gradients (24 atoms, 56 k-points): 28 s on 16 vCPUs (Intel Xeon).", "r²SCAN+rVV10 single point (24 atoms, 56 k-points): 43 s on 16 vCPUs (Intel Xeon).", "Together these used 19 vCPU-minutes."]}}